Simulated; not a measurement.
{"formula": "BaGeReO6", "space_group": "P312", "property": "band gap", "method": {"name": "HSE06, without phonons or spin–orbit coupling", "program": "dft", "known_error": "In our one test on a magnet of a 4d or 5d metal HSE06's gap was about 2 eV wider than the measured one, and in 44 magnetic insulators of 3d metals it missed by 0.7 eV on average."}, "notes": ["Whether the gap is direct is judged in the zone of the magnetic cell, which is twice as large as the crystal's primitive cell and folds its bands.", "Spin–orbit coupling, which is left out, may change this gap.", "An atomic sphere holds only a third to three quarters of a 4d or 5d ion's spin.", "The remaining notes are on the crystal's structure and ground state.", "The magnetic orders were compared without spin–orbit coupling, which is strong on Re, and can change which is lowest.", "r²SCAN can choose the wrong magnetic order, or give one to a crystal that really has none."], "caution": "The crystal's structure or ground state is in some doubt; see the notes after the results.", "values": {"band_gap_eV": 1.99, "gap_type": "indirect", "least_direct_gap_eV": 2.17, "band_gap_with_spin_orbit_eV": null, "sizes_of_the_largest_moments_within_atomic_spheres_μB": {"Re": 0.45}}, "structure": {"cell": {"a": 5.16, "c": 5.659}, "sites": [["Ba", "1a", 0, 0, 0], ["Ge", "1d", "1/3", "2/3", 0.5], ["Re", "1f", "2/3", "1/3", 0.5], ["O", "6l", 0.405, -0.0019, 0.308]], "relaxed_in": "r²SCAN", "starting_structure": "a calculated one from the Alexandria database"}, "ground_state": {"method": "r²SCAN", "program": "dft", "energy_above_hull_meV_per_atom": 56, "band_gap_eV": 0.82, "band_gap_with_spin_orbit_eV": 0.67, "magnetic_order": "antiferromagnetic", "kind_of_order_is_decided_in_this_method": false}, "notes_on_the_results": {"notes": ["HSE06 with spin–orbit coupling isn't set up here for magnets. The change that the coupling makes in r²SCAN would leave a gap of 1.84 eV, but what it does to this partly filled shell there needn't hold in HSE06.", "The remaining notes are on the crystal's structure and ground state.", "The magnetic order is undecided, since the states that were compared may fill their orbitals differently."]}, "run_times": {"this_property": ["HSE06 single point with band energies (18 atoms, 36 k-points, bands at 5 k-points, spin-polarised): 1.7 min on 16 vCPUs (Intel Xeon)."]}}